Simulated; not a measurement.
{"formula": "EuBi2", "space_group": "Cmcm", "property": "magnetic ground state among collinear orders", "method": {"name": "r²SCAN+rVV10", "program": "dft", "known_error": "On compounds whose moments are Eu's in our tests, it told rightly whether a magnet has a net moment or is an antiferromagnet in 40 of 65, gave a net moment to 25 of the 51 antiferromagnets, and gave moments to all 6 that have no magnetic order. Its competing phases and elements may have used one too. Put on one zero, their energies agreed within 0.13 meV per atom in nine of ten, but about one magnetic run in fifty ended in another state."}, "notes": ["The moments are spins alone, and a site's is that within a sphere whose radius is about 0.4 of its atom's shortest bond.", "The values with spin–orbit coupling rest on a further run, with no atom moved and the spins started along c. All the others leave it out.", "r²SCAN can make the volume of a compound of divalent Eu 5% too small."], "caution": "Some of these results are doubtful; see the notes after them.", "values": {"magnetic_order": "antiferromagnetic", "kind_of_order_is_decided_in_this_method": true, "net_moment_μB_per_formula_unit": 0.0, "site_moments_μB": {"Eu": [6.87, -6.87]}, "with_spin_orbit": {"sizes_of_spin_moments_μB": {"Eu": 6.84}}, "without_it_on_the_same_k_points": {"sizes_of_spin_moments_μB": {"Eu": 6.87}}, "list_of_orders": [{"order": "the ground state's order (spins opposed in none of the Eu–Eu pairs at 4.15 Å, all at 4.79 Å and half at 6.08 Å)", "energy_meV_per_magnetic_atom": -11.8}, {"order": "spins opposed in all of the Eu–Eu pairs at 4.15 Å, none at 4.79 Å and all at 6.08 Å", "energy_meV_per_magnetic_atom": -7.3}, {"order": "spins opposed in none of the Eu–Eu pairs at 4.15 Å, none at 4.79 Å and all at 6.08 Å", "energy_meV_per_magnetic_atom": -5.9}, {"order": "spins opposed in half of the Eu–Eu pairs at 4.15 Å, none at 4.79 Å and half at 6.08 Å", "energy_meV_per_magnetic_atom": -5.4}, {"order": "parallel spins", "energy_meV_per_magnetic_atom": 0}]}, "structure": {"cell": {"a": 4.764, "b": 17.229, "c": 4.556}, "sites": [["Eu", "4c", 0, 0.1009, 0.25], ["Bi", "4c", 0, 0.436, 0.25], ["Bi", "4c", 0, 0.7459, 0.25]], "relaxed_in": "r²SCAN+rVV10", "starting_structure": "a calculated one from the Materials Project"}, "ground_state": {"method": "r²SCAN+rVV10", "program": "dft", "energy_above_hull_meV_per_atom": 0}, "notes_on_the_results": {"notes": ["By their coarse meshes of k-points, the list's energies can be several meV off.", "Spins are parallel out to 4.56 Å, and opposed in all of the Eu–Eu pairs at 4.76 Å and in half at 6.10 Å. The spins form (110) layers 0.9 to 3.7 Å apart, two up and two down.", "This is the lowest state found from eight collinear starts. The list's distances and energies, per Eu, are from rougher runs with fewer k-points, on the structure relaxed from parallel spins. With the two compared states relaxed and with the full k-points, this state lies 10.6 meV per Eu below parallel spins. The list leaves out further states, from −2.8 up.", "r²SCAN puts europium's filled 4f states too high, which often closes a gap. In that functional the crystal's electrons nearly fill whole bands, so the real one may well be a semiconductor.", "r²SCAN+rVV10 can choose the wrong magnetic order in a metal."]}}